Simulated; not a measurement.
{"formula": "MgC2", "space_group": "P4_2/mnm", "property": "spin–orbit splittings at the band edges", "method": {"name": "r²SCAN with spin–orbit coupling", "program": "dft", "known_error": "In our tests on 11 semiconductors with no atom heavier than tellurium, r²SCAN's split-off energies were typically 5% under the measured ones (in Carrier and Wei, arXiv:cond-mat/0403409), while its gaps are usually too narrow, and its spin splittings have had only one test against measurement (Sakano et al., arXiv:1205.3005)."}, "notes": ["The bands, and so the gap, were made self-consistent with spin–orbit coupling, with no atom moved.", "The crystal has an inversion, which with time reversal keeps every level twofold, so no band's spins are split.", "The remaining notes are on the crystal's structure and ground state.", "The gap in r²SCAN is typically 20 to 30% too narrow, by our tests."], "structure": {"cell": {"a": 3.936, "c": 4.935}, "sites": [["Mg", "2a", 0, 0, 0], ["C", "4f", 0.3882, 0.3882, 0]], "relaxed_in": "r²SCAN", "starting_structure": "a calculated one from the Materials Project"}, "values": {"r²SCAN_gap_without_the_coupling_eV": 2.9, "r²SCAN_gap_with_the_coupling_eV": 2.9, "valence_top_at": "A", "conduction_bottom_at": "Γ", "valence_spin_splitting_meV": 0, "valence_spin_splitting_coefficient_α_eV_Å": 0, "conduction_spin_splitting_meV": 0, "conduction_spin_splitting_coefficient_α_eV_Å": 0}, "ground_state": {"method": "r²SCAN", "program": "dft", "energy_above_hull_meV_per_atom": 310, "magnetic_order": "none"}, "notes_on_the_results": {"notes": ["Without the coupling, neither edge is a threefold level that lies clear of the other bands, so no split-off energy is given."]}, "run_times": {"this_property": ["r²SCAN+SOC single point with band energies (6 atoms, 108 k-points, with a search for the band edges): 6 s on 16 vCPUs (AMD EPYC)."]}}